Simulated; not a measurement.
{"formula": "CrV(PO4)2", "space_group": "P1", "property": "magnetic ground state among collinear orders", "method": {"name": "r²SCAN+U (U = 1 eV on Cr and 1 eV on V)", "program": "dft", "known_error": "On oxides and halides with a U in our tests, it told rightly whether a magnet has a net moment or is an antiferromagnet in 158 of 184, missed measured ordered moments by 0.3 μB on average, and gave an order to 10 of 11 that really have none. Its competing phases and elements may have used any of our builds. Put on one zero, their energies agreed within 0.13 meV per atom in nine of ten, but about one magnetic run in fifty ended in another state."}, "notes": ["The moments are spins alone, and a site's is that within a sphere whose radius is about 0.4 of its atom's shortest bond.", "A label such as Cr2 counts that element's sites, in the structure's order.", "In our tests on oxides, the gap in r²SCAN with a U missed measured ones by 0.5 eV on average, and was about as often too wide as too narrow.", "With a U, an order of the d orbitals can distort a crystal far more than it really does."], "caution": "Some of these results are doubtful; see the notes after them.", "structure": {"cell": {"a": 8.261, "b": 8.307, "c": 8.317, "alpha": 61.66, "beta": 62.05, "gamma": 62.02}, "sites": [["Cr", "1a", 0, 0, 0], ["Cr", "1a", 0.1423, 0.1399, 0.1419], ["Cr", "1a", 0.6413, 0.6408, 0.6404], ["V", "1a", 0.2851, 0.281, 0.2805], ["V", "1a", 0.4967, 0.5007, 0.5007], ["V", "1a", 0.7847, 0.7805, 0.7814], ["P", "1a", 0.0941, 0.6867, 0.3888], ["P", "1a", 0.1868, 0.5987, 0.8916], ["P", "1a", 0.39, 0.095, 0.6877], ["P", "1a", 0.5976, 0.8894, 0.185], ["P", "1a", 0.6887, 0.3889, 0.0954], ["P", "1a", 0.8908, 0.1857, 0.5975], ["O", "1a", 0.0346, 0.6383, 0.8142], ["O", "1a", 0.0457, 0.2003, 0.3919], ["O", "1a", 0.079, 0.894, 0.235], ["O", "1a", 0.1365, 0.5339, 0.3149], ["O", "1a", 0.1459, 0.7531, 0.9635], ["O", "1a", 0.2002, 0.3921, 0.0465], ["O", "1a", 0.2362, 0.0775, 0.8938], ["O", "1a", 0.2478, 0.6469, 0.4648], ["O", "1a", 0.3165, 0.1372, 0.5326], ["O", "1a", 0.3906, 0.0429, 0.2011], ["O", "1a", 0.3932, 0.5801, 0.7397], ["O", "1a", 0.4625, 0.2498, 0.6494], ["O", "1a", 0.535, 0.3132, 0.135], ["O", "1a", 0.5447, 0.8898, 0.7024], ["O", "1a", 0.5786, 0.7359, 0.3932], ["O", "1a", 0.638, 0.8139, 0.0342], ["O", "1a", 0.6493, 0.459, 0.2498], ["O", "1a", 0.7031, 0.5442, 0.8894], ["O", "1a", 0.7371, 0.392, 0.5796], ["O", "1a", 0.7522, 0.962, 0.147], ["O", "1a", 0.8156, 0.0325, 0.637], ["O", "1a", 0.8884, 0.7029, 0.5421], ["O", "1a", 0.8957, 0.235, 0.0761], ["O", "1a", 0.9644, 0.1447, 0.7517]], "relaxed_in": "r²SCAN+U (U = 1 eV on Cr and 1 eV on V)", "starting_structure": "a calculated one from the Alexandria database"}, "values": {"magnetic_order": "ferrimagnetic", "kind_of_order_is_decided_in_this_method": false, "net_moment_μB_per_formula_unit": 0.33, "magnetisation_T": 0.028, "site_moments_μB": {"Cr2": -2.5, "Cr1": 2.37, "Cr3": 2.49, "V3": -1.47, "V2": -1.48, "V1": 1.47}, "list_of_orders": [{"order": "spins opposed in all of the Cr1–Cr2 pairs at 2.86 Å, all of the V1–V2 pairs at 4.33 Å, all of the Cr2–V2 pairs at 4.91 Å and all of the Cr3–V1 pairs at 4.93 Å", "energy_meV_per_magnetic_atom": -16.1}, {"order": "the ground state's order (spins opposed in all of the Cr1–Cr2 pairs at 2.86 Å, all of the V1–V2 pairs at 4.33 Å, none of the Cr2–V2 pairs at 4.91 Å and none of the Cr3–V1 pairs at 4.93 Å)", "energy_meV_per_magnetic_atom": -15.9}, {"order": "spins opposed in all of the Cr1–Cr2 pairs at 2.86 Å, none of the V1–V2 pairs at 4.33 Å, none of the Cr2–V2 pairs at 4.91 Å and none of the Cr3–V1 pairs at 4.93 Å", "energy_meV_per_magnetic_atom": -15.9}, {"order": "Cr opposed to V (spins opposed in none of the Cr1–Cr2 pairs at 2.86 Å, none of the V1–V2 pairs at 4.33 Å, all of the Cr2–V2 pairs at 4.91 Å and all of the Cr3–V1 pairs at 4.93 Å)", "energy_meV_per_magnetic_atom": -10.6}, {"order": "parallel spins", "energy_meV_per_magnetic_atom": 0}]}, "ground_state": {"method": "r²SCAN+U", "program": "dft", "energy_above_hull_meV_per_atom": 57}, "notes_on_the_results": {"notes": ["By their coarse meshes of k-points, the list's energies can be several meV off.", "The crystal's structure is within 0.1 Å of space group R3.", "The crystal's relaxation began in space group R3 with 36 atoms in the primitive cell, and didn't keep that symmetry.", "The magnetic order is undecided, since the lowest states are too close to rank with confidence. One of them has opposed spins and no net moment, and the values are for another. Spins are opposed in all of the Cr2–V1 pairs at 2.82 Å and in all of the Cr1–Cr2 pairs at 2.83 Å.", "This is the lowest state found from 48 collinear starts. The list's distances and energies, per Cr or V atom, are from rougher runs with fewer k-points, on the structure relaxed from parallel spins. With the two compared states relaxed and with the full k-points, this state lies 21 meV per Cr or V atom below parallel spins. The order that is lowest in the list has no final run to set against this one, so the pattern of the opposed spins is in doubt. The gap depends on the order: in r²SCAN+U and on the same k-points, another state, with opposed spins and no net moment, has a gap that is 0.05 eV wider. The list leaves out further states, from −15.7 up.", "The electrons with a U may settle in several states, and this is the lowest that a search found in this cell. The orbitals with a U have less symmetry than the starting structure, and the atoms were free to follow. A run that starts from free atoms' orbitals, with high parallel spins, ends instead in a metal. That lies 25 meV per atom above the lowest state that a search of the orbitals finds, with both on a starting guess that a learned potential had relaxed and DFT hadn't."]}}